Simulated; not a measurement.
{"formula": "MgP4", "space_group": "P2_1/c", "property": "point defect", "of": {"defect": "O on P's site", "site": ["P", "4e", 0.2536, 0.206, 0.7536]}, "method": {"name": "r²SCAN supercell at one k-point, searched from several starting structures in PBEsol, corrected for its size, and set against HSE06's band edges", "program": "VASP 6.6.1, with our DFT code for the band edges and the permittivity, and pydefect 0.10.1 for the correction"}, "notes": ["Charges from +1 to −1 were calculated, in a supercell of 50 atoms whose images lie 9.8 Å apart. There, at one mean-value k-point, away from Γ, VASP relaxed twelve defect structures with PBEsol, and then, with r²SCAN, the best at each charge that the defect held. A relaxation stops, often at its first step in the second functional, once it is predicted to gain under 4 meV more in the first or 8 meV in the second, and that gain is counted. One that runs out of steps may have up to 50 meV left. The size correction (after Kumagai and Oba) uses a static permittivity of 10.6 to 13.1 by axis. Of two sites it is on the one that is lowest at a charge of +1, by 1.40 eV in PBEsol. Its other charges were started only there, and on another site its levels may differ.", "O₂ is taken as no richer than at 1000 K and 1 bar, and all else is at 0 K."], "caution": "Some of these results are doubtful; see the notes after them.", "values": {"host_band_gap_eV": 1.2, "stable_charges": [1, 0, -1], "transition_levels": [{"charges": "+1/0", "above_valence_band_eV": null, "below_conduction_band_eV": null}, {"charges": "0/-1", "above_valence_band_eV": null, "below_conduction_band_eV": null}], "formation_energy_with_fermi_level_at_valence_band_top_eV": {"+1": 1.99, "0": null, "-1": 3.22}, "formation_energy_with_fermi_level_in_mid_gap_eV": null, "growth_for_these_energies": {"favours_the_defect": "most", "chemical_potentials_from_elements_at_0_K_eV": {"O": -3.95, "P": 0.0}, "in_equilibrium_with": ["elemental P", "solid MgO from the Materials Project"]}, "unpaired_electrons": {"+1": 0, "0": 1, "-1": 0}}, "structure": {"cell": {"a": 5.176, "b": 5.104, "c": 7.56, "beta": 98.76}, "sites": [["Mg", "2a", 0, 0, 0], ["P", "4e", 0.2536, 0.206, 0.7536], ["P", "4e", 0.3975, 0.6086, 0.0994]], "relaxed_in": "r²SCAN", "starting_structure": "a measured one from the Crystallography Open Database"}, "ground_state": {"method": "r²SCAN", "program": "our DFT code", "energy_above_hull_meV_per_atom": 0, "magnetic_order": "none"}, "notes_on_the_results": {"notes": ["Aligned by the mean electrostatic potential, HSE06's valence-band top lies 0.30 eV below r²SCAN's, and its conduction-band bottom 0.13 eV above r²SCAN's, whose gap is 0.78 eV with the supercell's settings. Unless it is said below, a deep level stays put while those edges move, so its depth changes by that edge's shift.", "At a charge of +1, it has 2 P at 1.73 Å and 1 Mg at 2.81 Å, where P had 2 P at 2.18 Å and 2 Mg at 2.62 to 2.65 Å (of which 1 Mg is now 3.26 Å away), and lies 0.6 Å off the site. At a charge of 0, with one unpaired electron and 57% of the atoms' spin on one P, it has 1 P at 1.64 Å and 2 Mg at 2.19 Å, where P had 2 P at 2.18 Å and 2 Mg at 2.62 to 2.65 Å (of which 1 P is now 3.01 Å away), and lies 0.6 Å off the site. At a charge of −1, it has 1 P at 1.62 Å and 2 Mg at 2.13 Å, where P had 2 P at 2.18 Å and 2 Mg at 2.62 to 2.65 Å (of which 1 P is now 2.99 Å away), and lies 0.9 Å off the site, and one Mg atom has moved 0.8 Å towards the defect's site.", "At a charge of +1 the defect can capture an electron from the conduction-band bottom, which frees 0.64 eV. Its luminescence isn't settled, since its level (+1/0) turns on whether one of its orbitals moves with a band edge, which is in doubt, so these numbers are only for information. The atoms then move, by 6.9 amu^½ Å in mass-weighted distance, and give 0.99 eV to phonons, which is more than that, so it gives off no light. Of that relaxation, 0.04 eV is the correction for the cell's size, mostly for the ions' polarisation beyond it. The motion and its forces are only those within the cell. By the forces that set off that motion, the phonons' mean energy is 10 meV, and so the Huang–Rhys factor is 95. The two states' parabolas cross 0.03 eV up, which is the classical barrier to capture without light. Any error in HSE06's gap passes into these energies.", "These numbers aren't settled, and are only for information. With the Fermi level at the valence-band top, the formation energy came out at 2.55 eV at a charge of 0. Counted from the valence-band top, the runs put the level (+1/0) at 0.56 eV and the level (0/−1) at 0.67 eV. In mid-gap the formation energy came out at 2.55 eV.", "The energy at a charge of 0 and the levels beside it aren't settled, since they turn on whether one of its orbitals shifts with a band edge from r²SCAN to HSE06. Only the nearest neighbours are listed, so longer bonds may be left out.", "The remaining notes are on the crystal's structure and ground state.", "At its size, the gap in r²SCAN is typically 20 to 40% too narrow, by our tests, and can be under half the real one."], "on_the_method": {"known_error": "Twenty donors' levels were 0.15 eV from measured ones on average, but the seven deeper than 0.1 eV were 0.4 off and the worst 1.4; formation energies were 0.5 eV off for Schottky and Frenkel pairs, nearly all in halides, and a like calculation of neutral oxygen vacancies was 0.8 eV off."}}, "run_times": {"this_property": ["Our DFT code, r²SCAN single point (10 atoms, 48 k-points): 5 s on 4 vCPUs (Intel Xeon 6975P-C).", "Our DFT code, HSE06 single point with band energies (10 atoms, 90 k-points, bands at 1 k-point): 37 s on 16 vCPUs (Intel Xeon).", "Our DFT code, r²SCAN single point with band energies (10 atoms, 96 k-points, bands at 4 k-points): 9 s on 4 vCPUs (Intel Xeon).", "Our DFT code, r²SCAN DFPT Γ-point phonons, permittivity and Born charges with their ground state (10 atoms, 120 k-points, further k-points of its own for the field's response): 48 s on 16 vCPUs (AMD EPYC).", "pydefect, finite-size charge corrections, 12 runs: 2 to 3 s each on 4 vCPUs (AMD EPYC), summing to 28 s.", "Its runs, timed or not, include those on the perfect crystal, and any on an element, but not those behind its hull of competing phases."]}}